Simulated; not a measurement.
{"material": "monolayer Bi₂Te₃ on W(111)", "family": "contacts to monolayer semiconductors", "design": {"channel": "Bi2Te3", "contact": "W", "face": "(111)"}, "system": "monolayer Bi₂Te₃ on W(111)", "channel": "Bi₂Te₃", "contact": "W", "contact_structure": "bcc", "contact_face": "(111)", "method": "One unstrained sheet on a slab of the contact, relaxed in r²SCAN+rVV10 by our DFT code, with 0.1 eV of Gaussian smearing, from a structure that the learned potential PET-MAD had chosen and relaxed. The Fermi level and the electrostatic potential are from r²SCAN+rVV10 single points in our DFT code. The work of separation is from r²SCAN+rVV10 single points on the whole and its two parts, in our DFT code. The free sheet's HSE06 band edges, from our DFT code, with spin–orbit shifts from HSE06 runs with and without the coupling in our DFT code, are placed by the electrostatic potential at the sheet's innermost atoms. The values are the cells' weighted mean. The check against measurements used spin–orbit shifts from r²SCAN+rVV10 in VASP, and wasn't repeated with the shifts that are used here.", "check_against_measurements": {"summary": "Against published spectra of 18 monolayers on clean conductors (such as those of Bruix et al.), hole barriers were 0.20 eV off (root mean square, and 0.64 at worst), and the change from one channel to another 0.13 eV off, while three monolayer transistors' electron barriers (Xing et al. and Liu et al.) were 0.16 to 0.63 eV under the calculated ones. The change from one contact to another is much less sure: in those spectra it was 0.23 eV off, no better than predicting no change (0.20), and in devices, mostly of thicker flakes that were calculated as one sheet, it was 0.34 eV off against 0.42, a gain that rests on one laboratory's series, with only 5 of 14 large calculated changes measured at half their size or more. One more measured contact gave no result, as its relaxation didn't settle. A later comparison, with one spectrum each of MoSSe, WSSe, PtTe₂, phosphorene, arsenene and PbI₂ (such as that of Sakano et al.), was worse: their hole barriers were 0.38 eV off (0.73 for phosphorene), and a change of channel 0.41 eV, against 0.73 for predicting none. Beyond those, only the dichalcogenides of Mo and W, PtSe₂, InSe and GaSe were compared. The other properties, the metallic compounds and most of the other contacts weren't.", "properties": {"electron barrier": {"bar": "missed, with an error of 0.23 eV in a change of contact in spectra, against 0.20 for predicting no change, though it met the bar in devices and, over all the spectra, for a change of channel", "least_change_taken_as_resolved": "0.45 eV"}, "hole barrier": {"bar": "missed, with an error of 0.23 eV in a change of contact in spectra, against 0.20 for predicting no change, though it met the bar in devices and, over all the spectra, for a change of channel", "least_change_taken_as_resolved": "0.45 eV"}}, "failed": {"a barrier's change between two contacts, against spectra": "an error in a change of 0.23 eV, against a bar of 0.40 and 0.20 for predicting no change, though it beat that against devices"}}, "limits": "This is an ideal, clean and static contact to an undoped sheet, unlike a metal that is evaporated straight onto one. The free sheet's edges are moved rigidly, which leaves out the contact's screening of the gap and the mixing of their states. Barriers read from transistors can be far lower. Only pure Fe, Co and Ni have spin, and no charge density wave is looked for, though a contact's free top layer can relax into one. The sheet can shift one thin slab's work function by up to about 0.3 eV.", "caution": "Some of these results are doubtful; see the notes after them.", "definitions": "The electron barrier is the sheet's conduction edge less the Fermi level, and the hole barrier the Fermi level less its valence edge. The spacing is between the two facing planes of atoms. The work of separation parts the two without letting either relax.", "free_sheet": {"structure": "quintuple layer", "lattice_A": [4.372, 4.372], "ionisation_energy_eV": 5.577, "electron_affinity_eV": 5.139}, "values": {"electron_barrier_eV": -0.888, "hole_barrier_eV": 1.325, "work_function_of_slab_underside_eV": 4.236, "vacuum_level_change_on_adding_sheet_eV": 0.239, "rigid_work_of_separation_J_per_m2": 2.67, "spacing_between_outer_planes_A": 1.278}, "cells": [{"contact_thickness": "9 planes", "contact_strains": [-0.0221, -0.0221], "area_A2": 16.55, "weight": 0.5, "values": {"electron_barrier_eV": -0.905, "hole_barrier_eV": 1.343, "work_function_of_slab_underside_eV": 4.16, "vacuum_level_change_on_adding_sheet_eV": 0.293, "rigid_work_of_separation_J_per_m2": 2.683, "spacing_between_outer_planes_A": 1.262}, "largest_force_eV_per_A": 0.039, "structure_from_learned_potential": {"cell_A": [[4.372, 0.0, 0.0], [-2.186, 3.786, 0.0], [0.0, 0.0, 30.358]], "symbols": ["Bi", "Bi", "Te", "Te", "Te", "W", "W", "W", "W", "W", "W", "W", "W", "W"], "positions_A": [[2.197, 1.268, 21.618], [2.193, 3.788, 17.514], [4.39, 2.533, 19.544], [2.187, 1.262, 15.478], [2.2, 3.795, 23.358], [0.0, 0.0, 14.139], [0.0, 2.526, 13.282], [2.186, 1.262, 12.358], [0.0, 0.0, 11.438], [0.0, 2.524, 10.503], [2.186, 1.262, 9.56], [0.0, 0.0, 8.594], [0.0, 2.524, 7.756], [2.186, 1.262, 7.0]]}, "structure_after_dft": {"cell_A": [[4.372, 0.0, 0.0], [-2.186, 3.786, 0.0], [0.0, 0.0, 30.358]], "symbols": ["Bi", "Bi", "Te", "Te", "Te", "W", "W", "W", "W", "W", "W", "W", "W", "W"], "positions_A": [[2.202, 1.272, 21.702], [2.197, 3.793, 17.539], [4.394, 2.537, 19.548], [2.187, 1.262, 15.397], [2.209, 3.8, 23.414], [-0.0, -0.0, 14.136], [0.0, 2.524, 13.283], [2.186, 1.262, 12.324], [0.0, 0.0, 11.443], [0.0, 2.524, 10.474], [2.186, 1.262, 9.565], [0.0, 0.0, 8.531], [0.0, 2.524, 7.779], [2.186, 1.262, 7.016]]}}, {"contact_thickness": "10 planes", "contact_strains": [-0.0221, -0.0221], "area_A2": 16.55, "weight": 0.5, "values": {"electron_barrier_eV": -0.87, "hole_barrier_eV": 1.308, "work_function_of_slab_underside_eV": 4.313, "vacuum_level_change_on_adding_sheet_eV": 0.184, "rigid_work_of_separation_J_per_m2": 2.657, "spacing_between_outer_planes_A": 1.295}, "largest_force_eV_per_A": 0.023, "structure_from_learned_potential": {"cell_A": [[4.372, 0.0, 0.0], [-2.186, 3.786, 0.0], [0.0, 0.0, 31.287]], "symbols": ["Bi", "Bi", "Te", "Te", "Te", "W", "W", "W", "W", "W", "W", "W", "W", "W", "W"], "positions_A": [[2.196, 1.284, 22.549], [2.192, 3.789, 18.446], [4.382, 2.551, 20.473], [2.184, 1.262, 16.414], [2.195, 3.816, 24.287], [-0.001, 0.0, 15.062], [-0.0, 2.526, 14.208], [2.186, 1.262, 13.288], [0.0, 0.0, 12.377], [0.0, 2.524, 11.438], [2.186, 1.262, 10.499], [0.0, 0.0, 9.554], [0.0, 2.524, 8.586], [2.186, 1.262, 7.754], [-2.186, 3.786, 7.0]]}, "structure_after_dft": {"cell_A": [[4.372, 0.0, 0.0], [-2.186, 3.786, 0.0], [0.0, 0.0, 31.287]], "symbols": ["Bi", "Bi", "Te", "Te", "Te", "W", "W", "W", "W", "W", "W", "W", "W", "W", "W"], "positions_A": [[2.193, 1.281, 22.656], [2.19, 3.798, 18.489], [4.382, 2.55, 20.514], [2.187, 1.264, 16.337], [2.196, 3.812, 24.374], [0.0, 0.0, 15.042], [0.0, 2.524, 14.186], [2.186, 1.262, 13.256], [0.0, 0.0, 12.35], [0.0, 2.524, 11.43], [2.186, 1.262, 10.45], [0.0, 0.0, 9.563], [0.0, 2.524, 8.49], [2.186, 1.262, 7.768], [-2.186, 3.786, 7.019]]}}], "notes_on_the_results": {"notes": ["in the slab's own method the sheet's conduction edge lies at −0.10 eV from the Fermi level, so with 0.1 eV of smearing electrons enter that band and hold the Fermi level there; the electron barrier uses HSE06's edge with its spin–orbit shift, which lies at −0.79 eV from that one", "a negative electron barrier means that there is none, and its size is overstated, by up to 0.79 eV, since in the slab's own method, which has no spin–orbit coupling, that band begins to fill so much later", "the sheet is bound by over 2 J/m², so mixed states probably fill its gap, and the barriers only say where the free sheet's edges would lie"]}, "run_times": ["starting structure from the learned potential PET-MAD, 2 runs (14 to 15 atoms): 35 s each on 16 vCPUs (AMD EPYC).", "r²SCAN+rVV10 relaxation in our DFT code, 2 runs (14 to 15 atoms): 51 to 68 s each on 16 vCPUs (AMD EPYC).", "r²SCAN+rVV10 single point in our DFT code, 2 runs (14 to 15 atoms): 28 to 41 s each on 16 vCPUs (AMD EPYC).", "r²SCAN+rVV10 single points on the whole and its two parts in our DFT code, 2 runs (14 to 15 atoms): 36 to 46 s each on 16 vCPUs (AMD EPYC).", "HSE06 run on the free sheet of Bi₂Te₃ for its spin–orbit shifts, without the coupling, started from r²SCAN, in our DFT code (5 atoms): 61 s on 16 vCPUs (Intel Xeon).", "HSE06 run on the free sheet of Bi₂Te₃ for its spin–orbit shifts, with the coupling, started from r²SCAN, in our DFT code (5 atoms): 1,877 s on 16 vCPUs (Intel Xeon)."]}